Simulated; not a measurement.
{"formula": "Ni9Pt2Cu", "space_group": "P4/mmm", "property": "magnetic moments under pressure", "method": {"name": "r²SCAN, from cells of slightly less and more volume with the shape and atoms relaxed, at 0 K", "program": "dft", "known_error": "In our tests of r²SCAN on three strongly magnetic metals, the net moment's fall with pressure was within 12% of the measured one in two of them, but three times too small in YFe₂, and in 29 crystals whose d ln m/d ln V was 1 or more, another meta-GGA found no magnetic order in half, and typically differed by a factor of two in the rest."}, "notes": ["The values leave out spin–orbit coupling.", "The remaining notes are on the crystal's structure and ground state.", "r²SCAN can give a metal moments that are too large, or that the real one lacks, and can choose the wrong order."], "structure": {"cell": {"a": 3.6, "c": 10.646}, "sites": [["Ni", "1a", 0, 0, 0], ["Ni", "2e", 0, 0.5, 0.5], ["Ni", "2g", 0, 0, 0.3293], ["Ni", "4i", 0, 0.5, 0.1588], ["Pt", "2h", 0.5, 0.5, 0.3285], ["Cu", "1c", 0.5, 0.5, 0]], "relaxed_in": "r²SCAN", "starting_structure": "a calculated one from the Alexandria database"}, "values": {"log_moment_slope_with_log_volume": 0.78, "hydrostatic_bulk_modulus_GPa": 218}, "ground_state": {"method": "r²SCAN", "program": "dft", "energy_above_hull_meV_per_atom": 29, "magnetic_order": "ferromagnetic"}, "notes_on_the_results": {"notes": ["With 2% less and more volume (steps of 0.02 in ln V), and the shape and atoms relaxed, in the same magnetic order, the pressure changes by +4.58 and −4.14 GPa, which is a bulk modulus of 218 GPa. Each 1% of volume changes a by 0.33% and c by 0.34%.", "The integral of the spin density's size, which is 0.75 μB per atom, changes by −1.58% when squeezed and by +1.55% when stretched, so d ln m/d ln V is 0.78. The net moment changes by −0.092 and +0.089 μB per formula unit."]}, "run_times": {"this_property": ["r²SCAN relaxation in a fixed cell, 7 runs (12 atoms, 600 k-points, spin-polarised): from 24 s (1 step) to 43 s (3 steps) on 16 vCPUs (Intel Xeon), summing to 3.7 min."]}}